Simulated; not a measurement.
{"formula": "CaZr5N6", "space_group": "C2/m", "property": "Bader charges", "method": {"name": "r²SCAN, with Bader's analysis of the density", "program": "our DFT code", "known_error": "In our tests on over 100 crystals, our DFT code's and VASP's mean charges of an element differed by 0.01 e in the median, and by about 0.3 e at most, in perchlorates, where our DFT code's match a calculation with all the electrons."}, "notes": ["A Bader charge is not an oxidation state: in a salt it's usually smaller, and in an alloy it also counts how the atoms share the space.", "Our own script averages the atoms' charges, and gives any maximum of the density on a bond between two like atoms of a non-metal or metalloid to those atoms.", "Electrons between the atoms, as in an electride, count as an atom's unless the density has a maximum there."], "structure": {"cell": {"a": 5.659, "b": 9.785, "c": 5.662, "beta": 109.54}, "sites": [["Ca", "2a", 0, 0, 0], ["Zr", "2d", 0, 0.5, 0.5], ["Zr", "4g", 0, 0.3344, 0], ["Zr", "4h", 0, 0.1638, 0.5], ["N", "4i", 0.2577, 0, 0.7471], ["N", "8j", 0.2423, 0.3288, 0.7409]], "relaxed_in": "r²SCAN", "starting_structure": "a calculated one from the Alexandria database"}, "values": {"mean_charges_e": {"Ca": 1.35, "Zr": 2.06, "N": -1.94}, "mean_basin_volumes_Å3": {"Ca": 10.3, "Zr": 11.6, "N": 13.3}}, "ground_state": {"method": "r²SCAN", "program": "our DFT code", "energy_above_hull_meV_per_atom": 14, "magnetic_order": "none"}, "run_times": {"this_property": ["Our DFT code, r²SCAN single point with Bader charges (12 atoms, 576 k-points): 13 s on 16 vCPUs (AMD EPYC)."]}}